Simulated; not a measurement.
{"formula": "CsScSn2F8", "space_group": "P-1", "property": "relaxed structure and formation energy", "method": {"name": "r²SCAN", "program": "dft", "known_error": "On oxides and halides in our tests, it missed measured formation enthalpies by 0.07 eV per atom and volumes by 1% on average. Its competing phases and elements may have used any of our builds. Put on one zero, their energies agreed within 0.13 meV per atom in nine of ten, but about one magnetic run in fifty ended in another state."}, "notes": ["The values with spin–orbit coupling rest on a further run, with no atom moved. All the others leave it out.", "The hull is built from a list of measured and predicted phases of these elements, in the same method. Most of those were relaxed by a learned potential and then loosely by DFT, which in a few left the potential's cell as it was.", "In our tests the cohesive energies of 22 transition metals missed by 0.4 eV per atom on average, and a compound carries its elements' errors in proportion.", "A label such as F1 counts that element's sites, in the structure's order.", "Our list of phases has no other structure of this formula, so none was compared.", "The gap of a halide in r²SCAN is typically 25 to 35% too narrow, by our tests."], "caution": "Some of these results are doubtful; see the notes after them.", "structure": {"cell": {"a": 5.506, "b": 5.266, "c": 8.024, "alpha": 85.87, "beta": 92.4, "gamma": 84.2}, "sites": [["Cs", "1a", 0, 0, 0], ["Sc", "1b", 0, 0, 0.5], ["Sn", "2i", 0.4579, 0.4872, 0.289], ["F", "2i", 0.0946, 0.7115, 0.3565], ["F", "2i", 0.2534, 0.8592, 0.6839], ["F", "2i", 0.2568, 0.1908, 0.3835], ["F", "2i", 0.293, 0.4191, 0.0708]], "relaxed_in": "r²SCAN", "before_relaxation": {"source": "a calculated one from the Alexandria database", "space_group": "P-1", "cell": {"a": 5.311, "b": 5.521, "c": 8.332, "alpha": 84.32, "beta": 87.86, "gamma": 86.19}, "sites": [["Cs", "1a", 0, 0, 0], ["Sc", "1b", 0, 0, 0.5], ["Sn", "2i", 0.4921, 0.4929, 0.2734], ["F", "2i", 0.166, 0.7831, 0.337], ["F", "2i", 0.2419, 0.8631, 0.6774], ["F", "2i", 0.2464, 0.2656, 0.4272], ["F", "2i", 0.2962, 0.388, 0.0853]]}}, "values": {"formation_energy_eV_per_atom": -3.114, "energy_above_hull_meV_per_atom": 46, "cohesive_energy_eV_per_atom": 4.64, "band_gap_eV": 3.4, "gap_is_direct": false, "least_direct_gap_eV": 3.69, "density_g_per_cm3": 4.08, "volume_Å3_per_atom": 19.22, "magnetic_order": "none", "formation_energy_with_spin_orbit_eV_per_atom": -3.109, "band_gap_with_spin_orbit_eV": 3.38, "least_direct_gap_with_spin_orbit_eV": 3.67, "dimensions_of_bonding": 3, "is_polar": false, "nearest_neighbours_Å": {"Sc–F": 2.01, "Sn–F": 2.01, "Cs–F": 2.94}, "neighbours": {"Cs": "8 F at 2.94 to 3.31 Å [2 more F at 3.58 Å]", "Sc": "6 F (2 at 2.01, 2 at 2.03 and 2 at 2.04 Å) [ScF₆ octahedron, angles 87 to 93°]", "Sn": "4 F at 2.01 to 2.32 Å [SnF₄, all to one side, with angles of 78 to 153°]", "F1 and F2": "1 Sc at 2.01 to 2.03 Å, 1 Sn at 2.29 to 2.32 Å (Sc–F–Sn 133 to 136°) and 1 Cs at 3.05 to 3.14 Å", "F3": "1 Sc at 2.04 Å and 1 Sn at 2.12 Å (Sc–F–Sn 162°)", "F4": "1 Sn at 2.01 Å and 2 Cs at 2.94 and 3.31 Å"}, "shortest_distances_of_other_pairs_Å": {"Sn–Sn": 3.41, "Sc–Sn": 3.97}, "lowest_mixture_of_other_formulas": [{"formula": "CsSc3F10", "space_group": "Pmma", "share_of_atoms": 0.389, "formation_energy_eV_per_atom": -4.124, "structure_is_from": "the Materials Project"}, {"formula": "SnF2", "space_group": "Pbcn", "share_of_atoms": 0.333, "formation_energy_eV_per_atom": -2.406, "structure_is_from": "our own calculations"}, {"formula": "Cs2SnF6", "space_group": "P-3m1", "share_of_atoms": 0.25, "formation_energy_eV_per_atom": -3.016, "structure_is_from": "the Materials Project"}, {"formula": "Sn", "share_of_atoms": 0.028}], "energy_above_that_mixture_meV_per_atom": 46}, "notes_on_the_results": {"notes": ["DFT reaches this structure both by itself and after a learned potential has taken the relaxation's first steps. No distortion of lower symmetry was looked for, except any that an order of spins or orbitals brings, so the crystal may be unstable against one.", "The crystal's relaxation moved far from the starting structure.", "Through its 6 F, Sc shares corners with 6 Sn. Through its 4 F, Sn shares corners with 3 Sc. That count leaves out Cs.", "The formation energy is relative to bcc Cs, hcp Sc (ferromagnetic in r²SCAN, unlike the real metal; the moments lower that metal by about 40 meV per Sc atom), grey Sn and F₂ molecules.", "The SnF₂ in the mixture lies 4 meV per atom below a measured form, which is in space group C2/c (COD 1523455).", "No moments survive from a start with parallel spins.", "The band gap is indirect, from the zone-boundary point k = (0.5, 0.5, 0) to Γ. The least direct gap lies at the zone-boundary point k = (0.5, 0.5, 0). Here k is in the reciprocal axes of the conventional cell."]}, "run_times": {"relaxation_and_ground_state": ["The learned potential PET-MAD, first guess at the structure, which DFT may not use (12 atoms): 15 s on 4 vCPUs (AMD EPYC).", "r²SCAN single point, 3 runs (12 atoms): from 11 s (30 k-points) to 30 s (48 k-points, spin-polarised) on 4 vCPUs (Intel Xeon), summing to 60 s.", "r²SCAN single point (12 atoms, 168 k-points): 21 s on 16 vCPUs (Intel Xeon).", "r²SCAN relaxation, 2 runs (12 atoms): 7 s (40 k-points, 2 steps) and 11 s (48 k-points, 16 steps) on 16 vCPUs.", "r²SCAN relaxation (12 atoms, 24 k-points, 10 steps): 31 s on 4 vCPUs (Intel Xeon).", "r²SCAN single point with band energies (12 atoms, 40 k-points, bands at 153 k-points): 13 s on 16 vCPUs (Intel Xeon).", "r²SCAN single point with band energies, 2 runs (12 atoms, 40 k-points, bands at 30 k-points): 17 to 20 s each on 4 vCPUs (Intel Xeon).", "r²SCAN+SOC single point with band energies (12 atoms, 30 k-points, bands at 14 k-points): 15 s on 16 vCPUs (Intel Xeon).", "Together these used 27 vCPU-minutes."]}}